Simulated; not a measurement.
{"formula": "AgZnGa2", "space_group": "C2/c", "property": "electric field gradients and quadrupole couplings", "method": {"name": "r²SCAN", "program": "dft", "known_error": "In our tests on 74 crystals, 83 quadrupole couplings of various elements lay typically 10% from the measured ones, and within 25% four times in five, though small ones can be far off."}, "notes": ["The gradients are for atoms at rest. Vzz is the tensor's principal value of largest size. A coupling is the size of eQVzz/h, for the isotope's tabulated quadrupole moment Q (Stone, IAEA, INDC(NDS)-0833, 2021)."], "caution": "Some of these results are doubtful; see the notes after them.", "values": {"sites": {"Ag": {"Vzz_1e21_V_per_m2": -5.63, "asymmetry": 0.23}, "Zn": {"Vzz_1e21_V_per_m2": -3.51, "asymmetry": 0.7, "isotope": "67Zn", "quadrupole_coupling_size_MHz": 10.3, "highest_NQR_line_MHz": 2.88}, "Ga": {"Vzz_1e21_V_per_m2": -8.39, "asymmetry": 0.35, "Vzz_axis": "towards a neighbouring Zn", "isotope": "69Ga", "quadrupole_coupling_size_MHz": 34.7, "highest_NQR_line_MHz": 17.7}}}, "structure": {"cell": {"a": 9.222, "b": 6.751, "c": 4.696, "beta": 112.55}, "sites": [["Ag", "4e", 0, 0.1645, 0.25], ["Zn", "4e", 0, 0.5987, 0.25], ["Ga", "8f", 0.2375, 0.1125, 0.7778]], "relaxed_in": "r²SCAN", "starting_structure": "a calculated one from the Alexandria database"}, "ground_state": {"method": "r²SCAN", "program": "dft", "energy_above_hull_meV_per_atom": 85, "magnetic_order": "none"}, "notes_on_the_results": {"notes": ["By Löwdin's projections, Ga's p orbital along the axis of Vzz holds 0.99 electrons, and the two across it 0.72 each on average. These counts move charge from anions to cations, so they compare only between sites with like neighbours, and to about 0.03 electron. In our tests such counts followed large changes of a gradient, but not always those of about 10%.", "At Ag and Zn, a coarser mesh of k-points may change the gradient by up to a quarter, or by 0.04 × 10²¹ V/m² where it is small.", "The remaining notes are on the crystal's structure and ground state.", "The crystal's relaxation moved far from the starting structure."]}, "run_times": {"this_property": ["r²SCAN single point with electric field gradients, 2 runs (8 atoms): 20 s (1,440 k-points) and 30 s (2,880 k-points) on 16 vCPUs (Intel Xeon).", "r²SCAN single point (8 atoms, 704 k-points): 11 s on 16 vCPUs (AMD EPYC).", "Together these used 16 vCPU-minutes."]}}